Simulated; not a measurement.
{"formula": "YMnSi", "space_group": "P4/nmm", "property": "vacancy", "of": {"defect": "Y vacancy", "charge": 0}, "method": {"name": "r²SCAN supercell, relaxed in a fixed cell", "program": "dft", "known_error": "In 25 pure metals the vacancy's energy was 0.3 eV from the measured one on average and up to 1.1 eV off; no alloy or metallic compound was checked, and of magnetic compounds only two oxides, whose O vacancies were 0.3 and 0.9 eV too high."}, "notes": ["It is in an antiferromagnetic supercell of 48 atoms that repeats every 10.8 Å.", "In the compound the chemical potential of Y is at most its element's, and wherever it is lower, the vacancy costs less by as much.", "The remaining notes are on the crystal's structure and ground state.", "r²SCAN can give a metal moments that are too large, or that the real one lacks, and can choose the wrong order.", "r²SCAN's large moments on Mn made several metals' volumes over 5% too large in our tests."], "structure": {"origin_choice": 2, "cell": {"a": 4.025, "c": 7.154}, "sites": [["Y", "2c", 0.25, 0.25, 0.3459], ["Mn", "2a", 0.75, 0.25, 0], ["Si", "2c", 0.25, 0.25, 0.78]], "relaxed_in": "r²SCAN", "starting_structure": "a calculated one from the Materials Project"}, "values": {"formation_energy_with_its_atom_put_in_its_element_eV": 3.45, "the_same_with_no_atom_moved_eV": 3.56, "element_as": "hcp Y (space group P6_3/mmc, ferromagnetic in r²SCAN, unlike the real metal; the moments lower that metal by about 40 meV per Y atom)", "change_of_net_moment_muB": 0.0}, "ground_state": {"method": "r²SCAN", "program": "dft", "energy_above_hull_meV_per_atom": 0, "magnetic_order": "antiferromagnetic"}, "notes_on_the_results": {"notes": ["Relaxing moves the nearest atoms: 5 Si by 0.02 to 0.13 Å outwards; 4 Mn by 0.05 Å inwards.", "A learned potential (PET-OMat) gave DFT its first guess, and found no other low minimum by pushing the atoms around this vacancy."]}, "run_times": {"this_property": ["The learned potential PET-OMat, relaxations of a supercell with a vacancy (47 atoms, 1 defect position): 26 s on 16 vCPUs (AMD EPYC).", "r²SCAN relaxation in a fixed cell, 2 runs (16 k-points, spin-polarised, 4 steps): 42 s (48 atoms) and 50 s (47 atoms) on 16 vCPUs (AMD EPYC).", "r²SCAN single point, 2 runs (6 atoms, spin-polarised): 13 s (128 k-points) and 40 s (1,152 k-points) on 4 vCPUs (AMD EPYC).", "r²SCAN single point, 2 runs (47 atoms, spin-polarised): 26 s (16 k-points) and 2.5 min (144 k-points) on 16 vCPUs (AMD EPYC).", "Together these used 81 vCPU-minutes.", "Its runs, timed or not, include those on the perfect crystal, but not any shared ones behind its element's energy."]}}